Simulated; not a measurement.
{"material": "amorphous Al₉₀Y₁₀", "nominal_atomic_percent": {"Al": 90.0, "Y": 10.0}, "how_its_cells_were_made": "The learned potential PET-MAD-S 1.6 cooled 6 melts of about 100 atoms (starting temperature 1500 to 1600 K) at 16 to 17 K/ps, with its pressure corrected to DFT's, to 45% of their starting temperature, and then to 300 K in a few ps. VASP, in r²SCAN at one k-point, without spin, then relaxed each glass's atoms and volume at 0 K. So fast a quench leaves more disorder than a real glass has, and the composition may really crystallise or unmix.", "cell": "Number 2 of 6. One cell's values scatter about the glass's.", "atoms_in_the_cell": {"Al": 90, "Y": 10}, "structure": {"method": "A learned potential's quench, relaxed in r²SCAN by VASP.", "cubic_cell_side_angstrom": 12.181, "positions_angstrom": {"Al": [[0.19, 0.25, 4.04], [3.69, 4.64, 10.55], [3.55, 9.01, 7.32], [6.04, 9.55, 6.38], [11.21, 9.5, 5.06], [3.08, 3.24, 1.97], [9.75, 10.77, 11.14], [7.47, 6.95, 0.13], [9.86, 8.53, 0.35], [1.95, 0.79, 6.07], [4.72, 10.39, 4.14], [2.38, 5.09, 5.14], [11.19, 5.42, 11.03], [5.35, 11.6, 1.68], [5.96, 3.44, 7.6], [1.42, 3.25, 6.92], [2.59, 8.56, 0.01], [10.94, 2.49, 3.63], [11.91, 11.49, 6.73], [4.84, 7.34, 11.39], [6.88, 5.45, 3.02], [7.24, 10.25, 3.5], [11.27, 1.95, 6.24], [1.19, 3.8, 9.5], [11.37, 7.84, 9.65], [5.43, 6.92, 7.06], [9.44, 5.95, 9.09], [8.36, 3.36, 9.02], [11.57, 4.73, 5.42], [0.77, 7.22, 5.04], [12.03, 8.56, 2.71], [8.12, 2.62, 4.19], [7.95, 1.86, 6.65], [0.48, 8.81, 7.33], [6.55, 7.5, 4.67], [8.31, 7.88, 2.58], [2.29, 7.66, 2.69], [9.91, 10.19, 2.55], [6.24, 0.55, 4.63], [1.89, 8.93, 9.63], [5.21, 0.44, 11.15], [0.45, 11.13, 1.77], [10.36, 0.56, 1.85], [7.95, 7.8, 7.66], [8.6, 4.56, 11.49], [6.63, 1.09, 8.95], [7.72, 0.62, 2.33], [3.58, 4.74, 7.61], [0.2, 7.17, 0.44], [5.51, 3.03, 3.43], [7.77, 3.36, 1.63], [4.02, 5.53, 3.01], [10.98, 4.06, 7.91], [7.37, 10.94, 10.04], [12.17, 9.66, 11.82], [10.87, 2.87, 10.33], [1.04, 6.0, 7.61], [7.58, 10.26, 0.66], [9.5, 4.66, 3.37], [4.37, 11.85, 6.37], [2.81, 5.88, 0.68], [8.47, 8.38, 10.2], [3.9, 7.67, 4.94], [7.51, 11.39, 7.26], [4.74, 11.08, 8.97], [4.04, 2.46, 5.67], [10.64, 3.18, 0.87], [2.99, 10.4, 1.96], [0.59, 1.16, 8.96], [11.94, 10.7, 9.39], [5.89, 3.03, 10.64], [3.63, 6.97, 9.01], [8.68, 8.92, 5.35], [11.56, 0.56, 11.52], [5.46, 2.09, 1.0], [3.22, 0.61, 3.56], [9.83, 9.79, 7.76], [1.02, 3.88, 12.12], [1.46, 6.33, 10.43], [1.42, 2.69, 4.2], [5.57, 4.97, 0.58], [3.12, 2.23, 11.68], [2.16, 11.17, 8.05], [5.26, 4.93, 5.32], [0.88, 1.66, 1.58], [5.86, 8.73, 9.2], [10.64, 7.1, 6.9], [10.35, 6.98, 4.2], [9.93, 6.03, 1.18], [5.04, 10.0, 11.58]], "Y": [[6.52, 5.79, 9.59], [8.4, 1.38, 11.63], [2.25, 11.51, 11.2], [3.59, 1.79, 8.68], [8.3, 5.13, 6.28], [0.38, 5.07, 2.63], [9.79, 0.54, 8.62], [9.38, 12.03, 4.91], [1.93, 10.07, 4.9], [5.22, 8.24, 2.03]]}}, "density": {"method": "The volume that VASP's r²SCAN gave after the learned potential's quench.", "known_error": "Against 31 measured amorphous metals it was 3% high on average, and its root-mean-square error in a change was 9%.", "g_per_cm3": 3.05}, "resistivity": {"method": "Calculated by the Kubo–Greenwood formula, in r²SCAN without spin, by our plane-wave PAW DFT code, at 500 eV on a shifted 3×3×3 mesh. The formula's delta function is broadened to a half-width of 0.1 eV at 1/e of its height. The conductivity is averaged over the axes. The structure is VASP's relaxed one, with no thermal motion, so the temperature enters only by the Fermi function. Spin–orbit coupling, localisation beyond the cell, and a real sample's impurities, voids and surfaces are left out.", "known_error": "It narrowly missed our bar on 93 measured amorphous metals with under 40% of Mn, Fe and Co. It was about 10% low on average, and the root-mean-square error of the logarithm was 26% (32% among films), against 53% for one constant. By a split made afterwards, the 71 that are based on transition metals give 21% against 28%, with 83% of clearly different pairs in the right order, where our bar is 85%. All ten that measure over 300 µΩ cm came out at 0.4 to 0.7 of that. Only one of the 93 held nitrogen, and none was a boride or phosphide of an early transition metal.", "cautions": ["Some of these results are doubtful; see the notes after them."], "at_300_k_microohm_cm": 61.1, "at_other_broadenings_microohm_cm": {"0.05 eV": 55.9, "0.2 eV": 58.7, "0.4 eV": 59.2}, "notes_on_the_results": {"cautions": ["In this cell, the program found no broadening at which the conductivity is level at 300 K.", "Among the 16 checked alloys that were calculated at under 100 µΩ cm, one constant did nearly as well as this method (27% against 24%), and so good a conductor can need a larger cell."]}}, "density_of_states": {"method": "Our sums over the same levels, in r²SCAN without spin, by our plane-wave PAW DFT code, each broadened by exp(−x²/s²) with s = 0.15 eV, and counting both spins.", "known_error": "It wasn't checked against measurements. A measured Sommerfeld coefficient is larger than the bare one, by the electrons' coupling to vibrations and spins.", "at_the_fermi_level_per_ev_and_atom": 0.4}, "run_times": ["r²SCAN ground state and Kubo–Greenwood sums in our DFT code (100 atoms): 58 s on 16 vCPUs (AMD EPYC)."]}